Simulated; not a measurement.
{"formula": "Zr5P2S4", "space_group": "R-3m", "property": "band gap", "method": {"name": "HSE06, without phonons or spin–orbit coupling", "program": "dft", "known_error": "In our tests HSE06 closed several narrow gaps, of up to 0.3 eV, and an optical one of 0.75 eV. A zero can also be false where the real crystal has a lower symmetry."}, "notes": ["The calculation keeps the crystal's symmetry, so it could miss a gap that needs orbitals or charges to order, or atoms to pair."], "structure": {"cell": {"a": 3.619, "c": 56.271}, "sites": [["Zr", "3a", 0, 0, 0], ["Zr", "6c", 0, 0, 0.0608], ["Zr", "6c", 0, 0, 0.4479], ["P", "6c", 0, 0, 0.2466], ["S", "6c", 0, 0, 0.1407], ["S", "6c", 0, 0, 0.3625]], "relaxed_in": "r²SCAN+rVV10", "starting_structure": "a guess, made by putting other elements into another crystal's structure, and relaxing or resizing it with learned potentials"}, "values": {"band_gap_eV": 0.0}, "ground_state": {"method": "r²SCAN+rVV10", "program": "dft", "energy_above_hull_meV_per_atom": 84, "band_gap_eV": 0.0, "magnetic_order": "none"}, "run_times": {"this_property": ["HSE06 single point with band energies (11 atoms, 100 k-points, bands at 8 k-points): 63 s on 16 vCPUs (Intel Xeon)."]}}